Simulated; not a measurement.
{"formula": "Sc3CrO6", "space_group": "R-3", "property": "relaxed structure and ground state", "method": {"name": "vdW-DF3-opt2", "program": "VASP 6.6.1", "in_general": "The crystal is relaxed with density functional theory in VASP, a plane-wave PAW code, using vdW-DF3-opt2, a nonlocal van der Waals functional, with spin. DFT starts from a learned potential's guess (PET-MAD or PET-OMat) where that lies near the starting structure, and from the starting structure too where the guess goes far. A few collinear magnetic orders are tried wherever a moment survives, and the relaxation keeps the starting symmetry unless such an order lowers it. All this is at 0 K, for perfectly ordered crystals, without zero-point energy, spin–orbit coupling or a Hubbard U. VASP gives the energies, forces and stresses, and our own optimiser moves the atoms and the cell, with the stress corrected for the finite cutoff.", "caveats": ["This functional's exchange is a GGA's, which makes a magnetic insulator's gap far too narrow, or closes it. In our test rev-vdW-DF2 gave NiCl₂ 1.0 eV, where HSE06 gave 4.2."]}, "notes": ["This functional's exchange is a GGA's, which makes a magnetic insulator's gap far too narrow, or closes it. In our test rev-vdW-DF2 gave NiCl₂ 1.0 eV, where HSE06 gave 4.2."], "values": {"volume_Å3_per_atom": 11.3, "density_g_per_cm3": 4.16, "formation_energy_eV_per_atom": -3.381, "band_gap_eV": 1.84, "least_direct_gap_eV": 1.84, "magnetic_order": "ferromagnetic", "net_spin_moment_μB_per_formula_unit": 3.0, "largest_atomic_spin_moment_μB": 2.37}, "structure": {"cell": {"a": 8.765, "c": 10.193}, "sites": [["Sc", "18f", 0.043, 0.2674, 0.2044], ["Cr", "3a", 0, 0, 0], ["Cr", "3b", 0, 0, 0.5], ["O", "18f", 0.0243, 0.2083, 0.4007], ["O", "18f", 0.0275, 0.1868, 0.8788]], "relaxed_in": "vdW-DF3-opt2", "starting_structure": "a calculated one from the Alexandria database", "before_relaxation": {"space_group": "R-3", "cell": {"a": 8.86, "c": 10.345}, "sites": [["Sc", "18f", 0.0423, 0.267, 0.2058], ["Cr", "3a", 0, 0, 0], ["Cr", "3b", 0, 0, 0.5], ["O", "18f", 0.025, 0.2104, 0.4011], ["O", "18f", 0.0273, 0.1868, 0.8772]]}}, "notes_on_the_results": {"notes": ["Relaxed Sc₃CrO₆: space group R-3, 20 atoms in the primitive cell, 11.30 Å³ per atom, 4.16 g/cm³", "Neighbours: Sc has 6 O at 2.05 to 2.17 Å. Cr1 has 6 O at 1.97 Å [CrO₆ octahedron, angles 85 to 95°]. Cr2 has 6 O at 2.00 Å [CrO₆ octahedron, angles 83 to 97°]. O1 has 1 Cr at 2.00 Å and 3 Sc (1 at 2.05, 1 at 2.16 and 1 at 2.17 Å). O2 has 1 Cr at 1.97 Å and 3 Sc (1 at 2.09, 1 at 2.10 and 1 at 2.13 Å). The shortest Sc–Cr distance is 3.02 Å and Sc–Sc 3.23 Å.", "Formation energy: −3.381 eV per atom, from hcp Sc (space group P6_3/mmc), antiferromagnetic bcc Cr (space group Im-3m) and O₂ molecules.", "Magnetism: undecided, since the lowest states are too close to rank with confidence. One has a net moment of 1.5 μB per formula unit, and the results here are for another, which is ferromagnetic, with a net moment of 3.00 μB per formula unit (μ₀M = 0.309 T). The moments within atomic spheres, whose radii are about 0.4 of each atom's shortest bond and so grow with it, are Cr1 2.30, Cr2 2.37 μB.", "No state is clearly lower than this one, of those found from eight collinear starts. On the structure relaxed from parallel spins, rougher runs with fewer k-points give the states these energies in meV per Cr, by the share of pairs that are opposed: half of Cr1–Cr2 at 5.10 Å, half at 5.34 Å and none of Cr2–Cr2 at 6.10 Å, −3.9; none of Cr1–Cr2 at 5.10 Å, 2/3 at 5.34 Å and 2/3 of Cr2–Cr2 at 6.10 Å, −3.8; half of Cr1–Cr2 at 5.10 Å, half at 5.34 Å and all of Cr2–Cr2 at 6.10 Å, −3.7; all of Cr1–Cr2 at 5.10 Å, 1/3 at 5.34 Å and 2/3 of Cr2–Cr2 at 6.10 Å, −3.6; parallel, 0. With each relaxed and with the full k-points, the lowest of them lies 1.5 meV per Cr below this state, which is too little to count. The list leaves out further states, from −0.8 up.", "Band gap (vdW-DF3-opt2): 1.84 eV, direct, at the zone-boundary point k = (0.5, 0.5, 0). Both edges belong to the majority spin. Here k is in the reciprocal axes of the conventional cell."]}, "run_times": {"this_calculation": ["The learned potential PET-OMat, first guess at the structure, which DFT may not use (20 atoms): 12 s on 4 vCPUs (AMD EPYC).", "VASP, vdW-DF3-opt2 single point, 15 runs: from 50 s (20 atoms, 20 k-points, spin-polarised, light settings) to 38 min (40 atoms, 48 k-points, spin-polarised) on 32 vCPUs, summing to 1.8 h.", "The learned potential PET-OMat, finite-difference Hessian to precondition DFT's relaxation (20 atoms): 10 s on 4 vCPUs (AMD EPYC).", "VASP, vdW-DF3-opt2 relaxation (20 atoms, 3×3×3 k-mesh, spin-polarised, 3 steps): 2.9 min on 32 vCPUs (AMD EPYC).", "VASP, vdW-DF3-opt2 single point with band energies (20 atoms, 108 k-points, bands at 130 k-points, spin-polarised): 13 min on 32 vCPUs (Intel Xeon).", "Together these used 65 vCPU-hours."]}}